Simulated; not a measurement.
{"formula": "VRu2Ir", "space_group": "Ama2", "property": "Mössbauer parameters", "of": {"nucleus": "193Ir"}, "method": {"name": "r²SCAN", "program": "dft", "known_error": "These runs use the DFT code's usual PAW data, as the ground state did."}, "notes": ["The hyperfine field rests on the calculated magnetic order, leaves out its orbital and dipolar parts, which can be as large, and isn't given as a value. It has hardly been tested at this nucleus, and may be several times off.", "Spin–orbit coupling is left out, which can move the gradients at and beside Ir. In our tests it moved some heavy elements' by next to nothing, and Bi's in Bi₂Se₃ by over half.", "The gradients are those of the magnetic state, whose order, uneven filling of the orbitals or slight distortion can give a site a gradient or an asymmetry that the structure's symmetry forbids.", "The remaining notes are on the crystal's structure and ground state.", "r²SCAN can give a metal moments that are too large, or that the real one lacks, and can choose the wrong order."], "structure": {"cell": {"a": 4.262, "b": 9.391, "c": 5.423}, "sites": [["V", "4b", 0.25, 0.1679, 0], ["Ru", "4b", 0.25, 0.169, 0.4985], ["Ru", "4b", 0.25, 0.4139, 0.7467], ["Ir", "4b", 0.25, 0.4145, 0.2511]], "relaxed_in": "r²SCAN", "starting_structure": "a calculated one from the Open Quantum Materials Database"}, "values": {"sites": {"Ir": {"isomer_shift_mm_per_s": 1.23, "quadrupole_splitting_mm_per_s": -0.39, "Vzz_1e21_V_per_m2": -2.27, "asymmetry": 0.8, "Vzz_axis": "along a", "contact_hyperfine_field_T": null}}}, "ground_state": {"method": "r²SCAN", "program": "dft", "energy_above_hull_meV_per_atom": 26, "magnetic_order": "ferromagnetic"}, "notes_on_the_results": {"notes": ["The parameters are for atoms at rest. Velocities are for the γ ray of 73 keV. The splitting has the sign of eQVzz, for the ground level's tabulated quadrupole moment Q of +751 mb (Stone, IAEA, INDC(NDS)-0833, 2021).", "At Ir the calculation gives a contact hyperfine field of −2.5 T, counted as positive along the crystal's net spin moment.", "By Löwdin's projections in the DFT code, Ir's d orbitals hold 7.87 electrons, and dxy + dx²−y² − (dxz + dyz)/2 − dz² is +0.02, with z along the axis of Vzz. These counts move charge from anions to cations, so they compare only between sites with like neighbours, and to about 0.03 electron. A positive imbalance makes Vzz more positive, but uneven p orbitals, which aren't counted, often outweigh it.", "The isomer shift is against Ir metal, from the density at the nucleus by a straight line that is fitted to the measured shifts of 7 sites. So few sites make the known error itself unsure, and five of them are complex ions, which we calculated in salts of our own choice.", "The remaining notes are on the crystal's structure and ground state.", "Another structure of this formula, one from OQMD in space group P1, lies 20 meV per atom below the crystal."]}, "run_times": {"this_property": ["r²SCAN single point with electric field gradients (8 atoms, 3,510 k-points, spin-polarised): 93 s on 16 vCPUs (Intel Xeon).", "r²SCAN single point with electric field gradients on a coarser k-mesh as a check (8 atoms, 1,872 k-points, spin-polarised): 79 s on 16 vCPUs (Intel Xeon).", "r²SCAN single point (8 atoms, 864 k-points, spin-polarised): 54 s on 16 vCPUs (AMD EPYC).", "Together these used 60 vCPU-minutes."]}}